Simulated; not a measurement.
{"formula": "RbK2VBr6", "space_group": "R3", "property": "band gap", "method": {"name": "HSE06, without phonons or spin–orbit coupling", "program": "dft", "known_error": "In our tests on 44 magnetic insulators of 3d metals, HSE06 missed the measured gap, mostly an edge of absorption, by 0.7 eV on average, and was usually too wide."}, "notes": ["The least direct gap is taken within one spin.", "HSE06's band edges were sought on its k-mesh, at points where the ground state's bands lie at or near their edges, and where its own levels pointed to a narrower gap. So a place that symmetry doesn't fix is usually taken from those bands, and is only rough.", "Excitations within a partly filled d shell can absorb light far below this gap.", "Coordinates of k are in the reciprocal axes of the conventional cell.", "The remaining notes are on the crystal's structure and ground state.", "r²SCAN+U+rVV10 can choose the wrong magnetic order, or give one to a crystal that really has none."], "caution": "The crystal's structure or ground state is in some doubt; see the notes after the results.", "values": {"band_gap_eV": 2.91, "gap_type": "indirect", "valence_top_at": "near k = (0.45, −0.1, 1.22)", "conduction_bottom_at": "Γ", "least_direct_gap_eV": 2.99, "least_direct_gap_at": "zone-boundary point k = (0, 0, 1.5)", "sizes_of_the_largest_moments_within_atomic_spheres_μB": {"V": 1.85}}, "structure": {"cell": {"a": 7.964, "c": 19.042}, "sites": [["Rb", "3a", 0, 0, 0], ["K", "3a", 0, 0, 0.2175], ["K", "3a", 0, 0, 0.7252], ["V", "3a", 0, 0, 0.5063], ["Br", "9b", 0.0291, 0.7556, 0.5854], ["Br", "9b", 0.0879, 0.3807, 0.0987]], "relaxed_in": "r²SCAN+U+rVV10 (U = 1 eV on V)", "starting_structure": "a calculated one from the Alexandria database"}, "ground_state": {"method": "r²SCAN+U+rVV10", "program": "dft", "energy_above_hull_meV_per_atom": 60, "band_gap_eV": 1.58, "magnetic_order": "ferromagnetic", "kind_of_order_is_decided_in_this_method": false}, "notes_on_the_results": {"notes": ["Both edges belong to the majority spin.", "The remaining notes are on the crystal's structure and ground state.", "The magnetic order is undecided, since the lowest states are too close to rank with confidence. The spins lie 7.8 Å or more apart and hardly couple, so they would be paramagnetic at all but the lowest temperatures.", "The gap depends on the order: in r²SCAN+U+rVV10 and on the same k-points, another state, with opposed spins and no net moment, has a gap that is 0.05 eV wider."]}, "run_times": {"this_property": ["HSE06 single point with band energies (10 atoms, 3×3×3 k-mesh, bands at 4 k-points, spin-polarised): 65 s on 16 vCPUs (Intel Xeon)."]}}